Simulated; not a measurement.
{"formula": "C11H14BCoF4", "space_group": "Cc", "property": "orbital make-up of the electronic states", "method": {"name": "r²SCAN+rVV10, with Löwdin's projections of the states", "program": "our DFT code", "known_error": "In our tests on 61 crystals, our DFT code and VASP agreed within 0.05 eV on a centre and 1 point on a share nine times in ten, but another choice of orbitals often changes a share by 10 to 60% of itself, and typically moves a centre by 0.1 eV, or by 0.3 for an early metal's d and 0.7 for a metal's p."}, "notes": ["Our DFT code projects the states on free atoms' orbitals, made orthogonal by Löwdin's method, and our own script averages over energy, so counts and shares are approximate.", "A shell's centre is the mean energy of the middle 80% of its filled states, over all its element's atoms, and its marks are the means around their 10% and 90% points. Its count includes its share of the bonds, so a formally empty shell has one too.", "What a shell has below the lowest energy that is counted, as in the 2s bands of N, O and F, is left out, so its count can be short.", "Energies are from the valence-band top, and states are counted down to −12 eV. A shell may have gaps between its marks, so its centre is a mean and needn't be a level. Weight in a distant band can pull a mark far out, and the centre too.", "The shares of the highest filled and the lowest empty state are means over any states that are degenerate with them. Those within 0.3 eV can differ, since a flatter band nearby can outweigh that state.", "The rest of the states lies in shells that aren't named, such as most elements' outer s, or in no orbital, as between the atoms. Most metals' empty p shells aren't projected on, so their neighbours' counts and shares take in part of that weight.", "The remaining notes are on the crystal's structure and ground state.", "In a crystal of molecules, the gap in r²SCAN+rVV10 was typically 35 to 45% narrower than by G₀W₀ in our tests."], "values": {"filled_shells": {"Co 3d": {"electrons_per_atom": 7.5, "centre_eV": -1.05, "lower_mark_eV": -3.6, "upper_mark_eV": -0.2}, "B 2p": {"electrons_per_atom": 0.8, "centre_eV": -6.48, "lower_mark_eV": -6.6, "upper_mark_eV": -5.6}, "C 2p": {"electrons_per_atom": 2.9, "centre_eV": -4.62, "lower_mark_eV": -8.6, "upper_mark_eV": -1.4}, "H 1s": {"electrons_per_atom": 0.7, "centre_eV": -5.73, "lower_mark_eV": -9.4, "upper_mark_eV": -2.8}, "F 2p": {"electrons_per_atom": 5.6, "centre_eV": -4.2, "lower_mark_eV": -7.0, "upper_mark_eV": -2.6}}, "shares_within_0.3_eV_of_the_valence_band_top_percent": {"Co 3d": 55, "C 2p": 37, "H 1s": 4, "the rest": 3}, "shares_within_0.3_eV_of_the_conduction_band_bottom_percent": {"C 2p": 50, "Co 3d": 46, "H 1s": 1, "the rest": 3}, "shares_of_the_highest_filled_state_percent": {"Co 3d": 50, "C 2p": 42, "H 1s": 4, "the rest": 3}, "shares_of_the_lowest_empty_state_percent": {"Co 3d": 48, "C 2p": 47, "H 1s": 1, "the rest": 4}}, "structure": {"cell": {"a": 11.071, "b": 10.397, "c": 9.421, "beta": 91.45}, "sites": [["Co", "4a", -0.0003, 0.2491, 0.0054], ["B", "4a", 0.0513, 0.3208, 0.5092], ["C", "4a", 0.1286, 0.11, 0.017], ["C", "4a", 0.1343, 0.1885, 0.1402], ["C", "4a", 0.1468, 0.1918, 0.8967], ["C", "4a", 0.1559, 0.3182, 0.0961], ["C", "4a", 0.165, 0.3194, 0.9463], ["C", "4a", 0.3649, 0.3622, 0.4039], ["C", "4a", 0.3741, 0.2283, 0.6627], ["C", "4a", 0.3738, 0.237, 0.3471], ["C", "4a", 0.377, 0.1213, 0.4275], ["C", "4a", 0.3849, 0.1174, 0.5781], ["C", "4a", 0.3965, 0.4738, 0.3112], ["H", "4a", 0.1107, 0.0079, 0.0138], ["H", "4a", 0.1202, 0.1587, 0.2484], ["H", "4a", 0.1432, 0.1632, 0.7864], ["H", "4a", 0.1567, 0.4011, 0.1646], ["H", "4a", 0.1729, 0.4039, 0.881], ["H", "4a", 0.3001, 0.3843, 0.4839], ["H", "4a", 0.3009, 0.2954, 0.646], ["H", "4a", 0.3154, 0.4928, 0.7533], ["H", "4a", 0.4018, 0.2271, 0.2379], ["H", "4a", 0.4078, 0.221, 0.7713], ["H", "4a", 0.3996, 0.0334, 0.3721], ["H", "4a", 0.4221, 0.0293, 0.6231], ["H", "4a", 0.4304, 0.4447, 0.8735], ["H", "4a", 0.4627, 0.448, 0.2321], ["F", "4a", 0.0807, 0.3914, 0.3883], ["F", "4a", 0.0982, 0.1958, 0.4998], ["F", "4a", 0.1009, 0.3813, 0.6308], ["F", "4a", 0.4253, 0.1852, 0.0185]], "relaxed_in": "r²SCAN+rVV10", "starting_structure": "a measured one from the Crystallography Open Database"}, "ground_state": {"method": "r²SCAN+rVV10", "program": "our DFT code", "energy_above_hull_meV_per_atom": 112, "magnetic_order": "none"}, "notes_on_the_results": {"notes": ["The remaining notes are on the crystal's structure and ground state.", "Its volume ends 8% smaller than in the measured structure from which it began. The calculation leaves out thermal and zero-point expansion."]}, "run_times": {"this_property": ["Our DFT code, r²SCAN+rVV10 single point with density of states (62 atoms, 48 k-points, 384-point k-mesh for the density of states): 1.9 min on 16 vCPUs (AMD EPYC)."]}}